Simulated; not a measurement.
{"formula": "MgZnGa2", "space_group": "Pnma", "property": "relaxed structure and formation energy", "method": {"name": "r²SCAN", "program": "dft", "known_error": "On alloys and other crystals with few anions or none in our tests, it missed measured formation enthalpies by 0.05 eV per atom and volumes by 1.5% on average. Its competing phases and elements may have used any of our builds. Put on one zero, their energies agreed within 0.13 meV per atom in nine of ten, but about one magnetic run in fifty ended in another state."}, "notes": ["A learned potential took the relaxation's first steps, and DFT finished it. No distortion of lower symmetry was looked for, except any that an order of spins or orbitals brings, so the crystal may be unstable against one.", "The hull is built from a list of measured and predicted phases of these elements, in the same method. Most of those were relaxed by a learned potential and then loosely by DFT, which in a few left the potential's cell as it was.", "The states at the Fermi level are averaged over about 0.1 eV.", "A label such as Ga1 counts that element's sites, in the structure's order.", "The formation energy is relative to hcp Mg, hcp Zn and α-Ga.", "Our list of phases has no other structure of this formula, so none was compared."], "values": {"formation_energy_eV_per_atom": -0.088, "energy_above_hull_meV_per_atom": 35, "cohesive_energy_eV_per_atom": 2.3, "band_gap_eV": 0.0, "states_at_fermi_level_per_eV_per_atom": 0.26, "unenhanced_sommerfeld_coefficient_mJ_per_K2_per_mol_of_atoms": 0.61, "density_g_per_cm3": 5.51, "volume_Å3_per_atom": 17.26, "magnetic_order": "none", "dimensions_of_bonding": 3, "is_polar": false, "nearest_neighbours_Å": {"Zn–Ga": 2.56, "Ga–Ga": 2.58, "Mg–Ga": 2.87}, "neighbours": {"Mg": "8 Ga (7 at 2.87 to 2.96 and 1 at 3.46 Å) and 5 Zn (1 at 2.96, 2 at 3.01 and 2 at 3.38 Å)", "Zn": "5 Ga at 2.56 to 2.75 Å, 2 Zn at 2.83 Å and 5 Mg (1 at 2.96, 2 at 3.01 and 2 at 3.38 Å) [distorted cuboctahedron]", "Ga1": "3 Ga (1 at 2.58 and 2 at 2.67 Å), 3 Zn (1 at 2.66 and 2 at 2.67 Å) and 4 Mg (1 at 2.92, 2 at 2.96 and 1 at 3.46 Å)", "Ga2": "2 Zn at 2.56 and 2.75 Å, 3 Ga (1 at 2.58 and 2 at 2.67 Å) and 4 Mg (2 at 2.87 and 2 at 2.92 Å)"}, "shortest_distances_of_other_pairs_Å": {"Mg–Mg": 3.64}, "lowest_mixture_of_other_formulas": [{"formula": "Mg2Ga5", "space_group": "I4/mmm", "share_of_atoms": 0.7, "formation_energy_eV_per_atom": -0.137, "structure_is_from": "the Materials Project"}, {"formula": "Mg2Zn11", "space_group": "Pm-3", "share_of_atoms": 0.279, "formation_energy_eV_per_atom": -0.084, "structure_is_from": "the Materials Project"}, {"formula": "MgZn2", "space_group": "P6_3/mmc", "share_of_atoms": 0.021, "formation_energy_eV_per_atom": -0.165, "structure_is_from": "the Materials Project"}], "energy_above_that_mixture_meV_per_atom": 35}, "structure": {"cell": {"a": 6.714, "b": 4.106, "c": 10.016}, "sites": [["Mg", "4c", 0.24, 0.25, 0.1801], ["Zn", "4c", 0.0579, 0.25, 0.9109], ["Ga", "4c", 0.2031, 0.25, 0.4706], ["Ga", "4c", 0.4512, 0.25, 0.8347]], "relaxed_in": "r²SCAN", "before_relaxation": {"source": "a calculated one from the Alexandria database", "space_group": "Pnma", "cell": {"a": 6.583, "b": 4.345, "c": 10.049}, "sites": [["Mg", "4c", 0.2499, 0.25, 0.1751], ["Zn", "4c", 0.0535, 0.25, 0.9168], ["Ga", "4c", 0.1898, 0.25, 0.4652], ["Ga", "4c", 0.4417, 0.25, 0.8291]]}}, "notes_on_the_results": {"notes": ["The relaxed crystal is itself among the listed phases, one from Alexandria.", "No moments survive from a start with parallel spins.", "Its electrons could fill whole bands, but these overlap the next by at least 1.90 eV."]}, "run_times": {"relaxation_and_ground_state": ["The learned potential PET-MAD, first guess at the structure, which DFT may not use (16 atoms): 14 s on 4 vCPUs (AMD EPYC).", "r²SCAN single point, 2 runs (16 atoms): 10 s (126 k-points, light settings) and 19 s (36 k-points, spin-polarised) on 4 vCPUs (AMD EPYC).", "r²SCAN single point, 2 runs (16 atoms): 10 s (126 k-points, spin-polarised, light settings) and 14 s (336 k-points) on 16 vCPUs (AMD EPYC).", "r²SCAN relaxation, 2 runs (16 atoms): 12 s (144 k-points, 6 steps) and 21 s (336 k-points, 5 steps) on 16 vCPUs (AMD EPYC).", "r²SCAN single point with band energies (16 atoms, 168 k-points, bands at 174 k-points): 11 s on 16 vCPUs (AMD EPYC).", "Together these used 21 vCPU-minutes."]}}